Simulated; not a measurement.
{"formula": "MnCr(PO4)2", "space_group": "P2_1/m", "property": "band gap and magnetic moments under pressure", "method": {"name": "r²SCAN+U (U = 1.7 eV on Mn and 1 eV on Cr), from cells of slightly less and more volume with the shape and atoms relaxed, at 0 K", "program": "dft", "known_error": "In our tests of r²SCAN on nine mostly stiff crystals without moments, the gap's dE/d ln V was on average 1.0 eV from the measured one and its dE/dP 7 meV per GPa, though a soft crystal's error per GPa can be many times that, and those tests say nothing of a magnet's slopes."}, "notes": ["The remaining notes are on the crystal's structure and ground state.", "In our tests on oxides, the gap in r²SCAN with a U missed measured ones by 0.5 eV on average, and was about as often too wide as too narrow.", "r²SCAN+U can choose the wrong magnetic order, or give one to a crystal that really has none."], "caution": "Some of these results are doubtful; see the notes after them.", "values": {"gap_slope_with_pressure_meV_per_GPa": 19.9, "gap_slope_with_log_volume_eV": -1.49, "least_direct_gap_slope_with_log_volume_eV": -0.17, "log_moment_slope_with_log_volume": 0.09, "hydrostatic_bulk_modulus_GPa": 75.0}, "structure": {"cell": {"a": 4.744, "b": 5.758, "c": 9.669, "beta": 91.8}, "sites": [["Mn", "2e", 0.0762, 0.25, 0.224], ["Cr", "2e", 0.4425, 0.25, 0.7262], ["P", "2e", 0.619, 0.25, 0.4101], ["P", "2e", 0.8914, 0.25, 0.9094], ["O", "2e", 0.2029, 0.25, 0.8854], ["O", "2e", 0.2977, 0.25, 0.3839], ["O", "2e", 0.6751, 0.25, 0.5648], ["O", "2e", 0.8378, 0.25, 0.0638], ["O", "4f", 0.2406, 0.5397, 0.6626], ["O", "4f", 0.2703, 0.5454, 0.1651]], "relaxed_in": "r²SCAN+U (U = 1.7 eV on Mn and 1 eV on Cr)", "starting_structure": "a calculated one from the Materials Project"}, "ground_state": {"method": "r²SCAN+U", "program": "dft", "energy_above_hull_meV_per_atom": 26, "band_gap_eV": 1.47, "magnetic_order": "antiferromagnetic"}, "notes_on_the_results": {"notes": ["With 2% less and more volume (steps of 0.02 in ln V), and the shape and atoms relaxed, in the same magnetic order, the pressure changes by +1.57 and −1.43 GPa, which is a bulk modulus of 75.0 GPa. Each 1% of volume changes a by 0.33%, b by 0.35% and c by 0.32%, and the angles too.", "The r²SCAN+U gap changes by +28 meV when squeezed and by −31 meV when stretched, so dE/d ln V is −1.49 eV and dE/dP is 19.9 meV per GPa.", "The least direct gap changes by +2 meV when squeezed and by −5 meV when stretched, so its dE/d ln V is −0.17 eV and its dE/dP is 2.2 meV per GPa. The two sides differ, so that slope is rough.", "The integral of the spin density's size, which is 0.60 μB per atom, changes by −0.18% when squeezed and by +0.20% when stretched, so d ln m/d ln V is 0.09.", "A slope of under 1 eV in the volume is within the method's error, so even its sign is unsure."]}, "run_times": {"this_property": ["r²SCAN+U relaxation in a fixed cell, 7 runs (24 atoms, 144 k-points, spin-polarised): from 1.7 min (3 steps) to 2.9 min (6 steps) on 16 vCPUs (Intel Xeon), summing to 17 min.", "r²SCAN+U single point with band energies, 3 runs (24 atoms, 144 k-points, spin-polarised): from 51 s (bands at 42 k-points) to 72 s (bands at 62 k-points) on 16 vCPUs (Intel Xeon), summing to 3.0 min.", "Together these used 5.2 vCPU-hours."]}}